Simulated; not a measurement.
{"formula": "BaTiV2O8", "space_group": "P-3m1", "property": "band gap under pressure", "method": {"name": "r²SCAN, from cells of slightly less and more volume with the shape and atoms relaxed, at 0 K", "program": "dft", "known_error": "In our tests of r²SCAN on nine mostly stiff crystals without moments, the gap's dE/d ln V was on average 1.0 eV from the measured one and its dE/dP 7 meV per GPa, though a soft crystal's error per GPa can be many times that."}, "notes": ["The remaining notes are on the crystal's structure and ground state.", "In our tests on thirteen oxides of pentavalent V, the gap in r²SCAN was from 13% narrower than the measured one to 30% wider, and more often wider."], "values": {"gap_slope_with_pressure_meV_per_GPa": 13.6, "gap_slope_with_log_volume_eV": -1.0, "least_direct_gap_slope_with_log_volume_eV": -1.0, "hydrostatic_bulk_modulus_GPa": 73.8}, "structure": {"cell": {"a": 5.505, "c": 7.115}, "sites": [["Ba", "1a", 0, 0, 0], ["Ti", "1b", 0, 0, 0.5], ["V", "2d", "1/3", "2/3", 0.2603], ["O", "2d", "1/3", "2/3", 0.029], ["O", "6i", 0.1607, 0.8393, 0.3331]], "relaxed_in": "r²SCAN", "starting_structure": "a calculated one, made by putting other elements into a structure from the Materials Project or the Crystallography Open Database and relaxing it with the learned potential PET-OMat"}, "ground_state": {"method": "r²SCAN", "program": "dft", "energy_above_hull_meV_per_atom": 0, "band_gap_eV": 2.67, "magnetic_order": "none"}, "notes_on_the_results": {"notes": ["With 2% less and more volume (steps of 0.02 in ln V), and the shape and atoms relaxed, the pressure changes by +1.56 and −1.39 GPa, which is a bulk modulus of 73.8 GPa. Each 1% of volume changes a by 0.22% and c by 0.57%.", "The r²SCAN gap changes by +20 meV when squeezed and by −20 meV when stretched, so dE/d ln V is −1.00 eV and dE/dP is 13.6 meV per GPa.", "The gap stays direct, so the least direct gap has nearly the same slope."]}, "run_times": {"this_property": ["r²SCAN relaxation in a fixed cell, 5 runs (12 atoms, 288 k-points): from 6 s (1 step) to 14 s (5 steps) on 16 vCPUs (AMD EPYC), summing to 52 s.", "r²SCAN single point with band energies, 3 runs (12 atoms, bands at 29 k-points): from 8 s to 9 s (both of those: 4×4×4 k-mesh) on 4 vCPUs (AMD EPYC), summing to 26 s.", "Together these used 16 vCPU-minutes."]}}